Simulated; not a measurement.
{"formula": "LaAgSe2", "space_group": "P2_1/c", "property": "dielectric response", "method": {"name": "r²SCAN perturbation theory for the field, and r²SCAN+rVV10 finite displacements for the vibrations, at 0 K", "program": "dft", "known_error": "In our tests against measurements, in r²SCAN, electronic permittivities over 5, in transition metals' compounds, were typically 16% too high (12 crystals), and static ones under 20 in those compounds were 13% off (10, mostly measured at room temperature)."}, "notes": ["In our tests on crystals that have gaps under 1.5 eV and no Pb or Bi, the electronic permittivity was up to 40% off.", "The indices and the reflectance, at normal incidence, hold well below the gap and above the vibrations, and the polarisability is by Clausius and Mossotti's relation. A single permittivity is a mean over directions, and the single index and the reflectance follow from the mean electronic permittivity. The principal indices are listed lowest first, and the birefringence is their spread.", "Tensors have x along a and y in the plane of a and b, and a Born tensor is that of the atom at its site's listed position, with a row for each direction of the field. An element's sites are numbered in the structure's order.", "The listed frequencies are harmonic, at Γ and transverse, with each degenerate set given once. Stability away from Γ wasn't calculated.", "The remaining notes are on the crystal's structure and ground state.", "r²SCAN+rVV10 puts Cu's and Ag's filled d levels too high, so such a compound's gap is typically 0.6 to 1.1 eV too narrow, and can close."], "caution": "Some of these results are doubtful; see the notes after them.", "structure": {"cell": {"a": 7.015, "b": 7.709, "c": 7.458, "beta": 98.64}, "sites": [["Ag", "4e", 0.0821, 0.1635, 0.0457], ["La", "4e", 0.306, 0.5474, 0.2017], ["Se", "4e", 0.104, 0.6057, 0.794], ["Se", "4e", 0.4343, 0.2312, 0.9945]], "relaxed_in": "r²SCAN+rVV10", "starting_structure": "a calculated one from the Alexandria database"}, "values": {"static_permittivity": 18.8, "electronic_permittivity": 8.61, "ionic_permittivity": 10.1, "refractive_index": 2.93, "principal_refractive_indices": [2.867, 2.925, 3.01], "birefringence": 0.142, "reflectance_below_the_gap": 0.242, "electronic_polarisability_Å3_per_formula_unit": 17.1, "static_permittivity_tensor": [[17.4, 0, 0.8], [0, 20.1, 0], [0.8, 0, 18.8]], "electronic_permittivity_tensor": [[8.23, 0, 0.09], [0, 8.55, 0], [0.09, 0, 9.05]], "born_charges_e": [{"site": "Ag", "mean": 0.97, "tensor": [[0.8, -0.01, 0.02], [-0.02, 0.87, -0.24], [0.01, -0.15, 1.24]]}, {"site": "La", "mean": 4.34, "tensor": [[4.17, 0.12, 0.11], [0.18, 4.53, 0.04], [0.11, -0.19, 4.32]]}, {"site": "Se1", "mean": -2.63, "tensor": [[-2.44, -0.47, -0.32], [-0.58, -2.51, 0.06], [-0.12, 0.17, -2.93]]}, {"site": "Se2", "mean": -2.68, "tensor": [[-2.53, -0.13, 0.2], [-0.12, -2.89, -0.17], [-0.01, -0.25, -2.62]]}], "infrared_active_frequencies_cm-1": [45, 63, 66, 70, 72, 75, 89, 98, 109, 109, 120, 131, 136, 141, 146, 155, 160, 163, 176, 185, 190], "permittivity_that_each_adds": [0.12, 0.07, 0.04, 0.12, 0.22, 0.09, 1.01, 0.17, 0.94, 0.09, 1.15, 1.81, 1.98, 1.33, 0.49, 0.0, 0.17, 0.01, 0.09, 0.01, 0.23], "other_optical_frequencies_cm-1": [40, 53, 64, 72, 74, 79, 85, 89, 96, 104, 108, 119, 126, 127, 135, 141, 151, 152, 156, 168, 168, 179, 185, 187], "highest_polar_longitudinal_frequency_cm-1": 207}, "ground_state": {"method": "r²SCAN+rVV10", "program": "dft", "energy_above_hull_meV_per_atom": 0, "magnetic_order": "none"}, "notes_on_the_results": {"notes": ["The least direct gap is only 1.34 eV in r²SCAN+rVV10, whose gaps are usually too narrow, so the electronic permittivity and the figures that grow with it may be too large. In our tests r²SCAN's ε∞ was 7% above measurement in GaAs, but 29% in Cu₂O, whose band edge has d states.", "Of the 10.1 that the ions add to the mean permittivity, 1.98 comes from the vibration at 136 cm⁻¹ (kinetic energy 59% Se and 39% La), 1.81 from that at 131 cm⁻¹ (53% Se, 25% La and 22% Ag) and 1.33 from that at 141 cm⁻¹ (60% Se and 37% La). The lowest vibration that adds 0.1 or more is at 45 cm⁻¹ (67% Ag, 22% Se and 11% La), and adds 0.12. The polar vibrations' mean frequency, weighted by what each adds and taken over inverse squares, is 113 cm⁻¹.", "The lowest optical vibration's kinetic energy is 81% Ag and 16% Se, and the highest one's 81% Se and 17% Ag.", "The structure's symmetry forbids piezoelectricity."]}, "run_times": {"this_property": ["r²SCAN+rVV10 finite-difference Γ-point phonons with their ground state (16 atoms, 60 k-points): 6.5 min on 16 vCPUs (Intel Xeon).", "r²SCAN DFPT permittivity and Born charges with their ground state (16 atoms, 60 k-points, further k-points of its own for the field's response): 2.7 min on 16 vCPUs (AMD EPYC).", "Together these used 2.5 vCPU-hours."]}}